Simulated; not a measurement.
{"formula": "TlSn2Cl5", "space_group": "I4/mcm", "property": "band gap", "method": {"name": "HSE06, without phonons or spin–orbit coupling, but for the values that name the coupling", "program": "dft", "known_error": "In our tests on 31 oxides and halides of Zn, Cd, Ga, In, Ge, Sn or Sb, HSE06's gap was nearly always narrower than the measured one, by 0.55 eV on average."}, "notes": ["HSE06's band edges were sought on its k-mesh, at points where the ground state's bands lie at or near their edges, and where its own levels pointed to a narrower gap. So a place that symmetry doesn't fix is usually taken from those bands, and is only rough.", "The change that spin–orbit coupling makes to the gap is from HSE06 made self-consistent with it.", "In our tests on five halides of Tl or Pb, HSE06's gap with the coupling was 0.4 to 1.0 eV narrower than the measured one.", "Coordinates of k are in the reciprocal axes of the conventional cell."], "structure": {"cell": {"a": 7.959, "c": 13.709}, "sites": [["Tl", "4a", 0, 0, 0.25], ["Sn", "8h", 0.1744, 0.6744, 0], ["Cl", "4c", 0, 0, 0], ["Cl", "16l", 0.1652, 0.6652, 0.3635]], "relaxed_in": "r²SCAN+rVV10", "starting_structure": "a calculated one, made by putting other elements into a structure from the Materials Project or the Crystallography Open Database and relaxing it with the learned potential PET-OMat"}, "values": {"band_gap_eV": 3.75, "gap_type": "indirect", "valence_top_at": "near k = (0.64, 0.36, 0)", "conduction_bottom_at": "zone-boundary point k = (0, 0, 1)", "least_direct_gap_eV": 3.83, "least_direct_gap_at": "near k = (0.27, 0.27, 0.95)", "band_gap_with_spin_orbit_eV": 3.7, "least_direct_gap_with_spin_orbit_eV": 3.77}, "ground_state": {"method": "r²SCAN+rVV10", "program": "dft", "energy_above_hull_meV_per_atom": 0, "band_gap_eV": 3.17, "band_gap_with_spin_orbit_eV": 3.12, "magnetic_order": "none"}, "run_times": {"this_property": ["HSE06 single point with band energies, 2 runs (16 atoms, 16 k-points): 28 s (bands at 2 k-points) and 48 s (bands at 6 k-points) on 16 vCPUs (Intel Xeon).", "HSE06+SOC single point with band energies (16 atoms, 16 k-points, bands at 2 k-points): 2.4 min on 32 vCPUs (Intel Xeon).", "Together these used 97 vCPU-minutes."]}}